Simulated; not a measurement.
{"formula": "Mg2Ni12P7", "space_group": "P-3", "property": "relaxed structure and formation energy", "method": {"name": "r²SCAN", "program": "dft", "known_error": "On compounds other than oxides and halides in our tests, it missed measured formation enthalpies by 0.06 eV per atom and volumes by 1.6% on average. Its competing phases and elements may have used any of our builds. Put on one zero, their energies agreed within 0.13 meV per atom in nine of ten, but about one magnetic run in fifty ended in another state."}, "notes": ["A learned potential took the relaxation's first steps, and DFT finished it. No distortion of lower symmetry was looked for, except any that an order of spins or orbitals brings, so the crystal may be unstable against one.", "The hull is built from a list of measured and predicted phases of these elements, in the same method. Most of those were relaxed by a learned potential and then loosely by DFT, which in a few left the potential's cell as it was.", "In our tests the cohesive energies of 22 transition metals missed by 0.4 eV per atom on average, and a compound carries its elements' errors in proportion.", "The states at the Fermi level are averaged over about 0.1 eV.", "A label such as Ni1 counts that element's sites, in the structure's order.", "The formation energy is relative to hcp Mg, ferromagnetic fcc Ni and black P (measured enthalpies usually start from red P or else from white P, which lies higher)."], "structure": {"cell": {"a": 9.024, "c": 3.522}, "sites": [["Mg", "2d", "1/3", "2/3", 0.2476], ["Ni", "6g", 0.0635, 0.4402, 0.7478], ["Ni", "6g", 0.1142, 0.2579, 0.2522], ["P", "1a", 0, 0, 0], ["P", "6g", 0.118, 0.7059, 0.7493]], "relaxed_in": "r²SCAN", "before_relaxation": {"source": "a calculated one from the Alexandria database", "space_group": "P-3", "cell": {"a": 9.126, "c": 3.53}, "sites": [["Mg", "2d", "1/3", "2/3", 0.2481], ["Ni", "6g", 0.0647, 0.4409, 0.7484], ["Ni", "6g", 0.1145, 0.2575, 0.2521], ["P", "1a", 0, 0, 0], ["P", "6g", 0.1176, 0.7057, 0.7494]]}}, "values": {"formation_energy_eV_per_atom": -0.567, "energy_above_hull_meV_per_atom": 10, "cohesive_energy_eV_per_atom": 4.52, "band_gap_eV": 0.0, "states_at_fermi_level_per_eV_per_atom": 0.67, "unenhanced_sommerfeld_coefficient_mJ_per_K2_per_mol_of_atoms": 1.57, "density_g_per_cm3": 6.48, "volume_Å3_per_atom": 11.83, "magnetic_order": "none", "dimensions_of_bonding": 3, "is_polar": false, "nearest_neighbours_Å": {"Ni–P": 2.19, "Mg–P": 2.77}, "neighbours": {"Mg": "6 P (3 at 2.77 and 3 at 2.78 Å) [MgP₆ trigonal prism]", "Ni1": "4 P at 2.19 to 2.32 Å and 5 Ni at 2.58 to 2.62 Å [NiP₄ tetrahedron, angles 99 to 114°]", "Ni2": "4 P at 2.21 to 2.33 Å and 7 Ni at 2.58 to 2.69 Å", "P1": "6 Ni at 2.21 Å", "P2": "7 Ni at 2.19 to 2.33 Å and 2 Mg at 2.77 and 2.78 Å"}, "shortest_distances_of_other_pairs_Å": {"Mg–Ni": 2.87, "Mg–Mg": 3.52}, "lowest_mixture_of_other_formulas": [{"formula": "MgNi3P2", "space_group": "C2/m", "share_of_atoms": 0.571, "formation_energy_eV_per_atom": -0.61, "structure_is_from": "Alexandria"}, {"formula": "Ni2P", "space_group": "Fm-3m", "share_of_atoms": 0.429, "formation_energy_eV_per_atom": -0.524, "structure_is_from": "Alexandria"}], "energy_above_that_mixture_meV_per_atom": 6}, "notes_on_the_results": {"notes": ["Through its 6 P, Mg shares faces with 2 Mg, edges with 12 Ni, and corners with 18 Ni. Through its 4 P, Ni1 shares edges with 3 Mg and 5 Ni, and corners with 2 Mg and 14 Ni (Ni–P–Ni 99 to 140°). Through its 4 P, Ni2 shares edges with 1 Mg and 5 Ni, and corners with 4 Mg and 13 Ni (Ni–P–Ni 71 to 180°).", "The crystal lies 10 meV per atom above another structure of this formula, one built by analogy with a form of Mg₂Co₁₂P₇, in space group P-6. That structure has a formation energy of −0.577 eV per atom and 11.7 Å³ per atom, and is listed with 21 atoms in its primitive cell. On its own mesh of k-points, that structure's gap is zero in r²SCAN.", "The Ni₂P in the mixture lies 33 meV per atom below a measured form, which is in space group P-62m (COD 1537576).", "No lower state came from starting with parallel or opposed spins."]}, "run_times": {"relaxation_and_ground_state": ["The learned potential PET-OMat, first guess at the structure, which DFT may not use (21 atoms): 7 s on 4 vCPUs (AMD EPYC).", "r²SCAN single point, 2 runs (21 atoms): 20 s (144 k-points, light settings) and 44 s (45 k-points, spin-polarised) on 4 vCPUs (Intel Xeon).", "r²SCAN single point, 9 runs: from 11 s (21 atoms, 144 k-points, spin-polarised, light settings) to 28 s (42 atoms, 72 k-points, spin-polarised, light settings) on 16 vCPUs (Intel Xeon), summing to 3.1 min.", "r²SCAN relaxation (21 atoms, 176 k-points, 5 steps): 19 s on 16 vCPUs (Intel Xeon).", "r²SCAN single point with band energies (21 atoms, 192 k-points, bands at 203 k-points): 29 s on 16 vCPUs (Intel Xeon).", "Together these used 67 vCPU-minutes."]}}